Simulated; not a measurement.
{"formula": "CrTi2S4", "space_group": "C2/m", "property": "orbital make-up of the electronic states", "method": {"name": "r²SCAN, with Löwdin's projections of the states", "program": "our DFT code", "known_error": "In our tests on 61 crystals, our DFT code and VASP agreed within 0.05 eV on a centre and 1 point on a share nine times in ten, but another choice of orbitals often changes a share by 10 to 60% of itself, and typically moves a centre by 0.1 eV, or by 0.3 for an early metal's d and 0.7 for a metal's p."}, "notes": ["Our DFT code projects the states on free atoms' orbitals, made orthogonal by Löwdin's method, and our own script averages over energy, so counts and shares are approximate.", "A shell's centre is the mean energy of the middle 80% of its filled states, over all its element's atoms, and its marks are the means around their 10% and 90% points. Its count includes its share of the bonds, so a formally empty shell has one too.", "Energies are from the Fermi level, and states are counted down to −17 eV. A shell may have gaps between its marks, so its centre is a mean and needn't be a level. Weight in a distant band can pull a mark far out, and the centre too.", "Densities of states are of both spins, and are converged to about 5%, except beside narrow peaks and in dips. Those at the Fermi level are averaged over about 0.1 eV, so beside a steep edge they take in its tail.", "The rest of the states lies in shells that aren't named, such as most elements' outer s, or in no orbital, as between the atoms. Most metals' empty p shells aren't projected on, so their neighbours' counts and shares take in part of that weight.", "The remaining notes are on the crystal's structure and ground state.", "Without a U, r²SCAN can turn an insulating sulfide or selenide with moments into a metal, as r²SCAN did GaV₄S₈ in our tests, though most such metals had no gap in HSE06 either.", "r²SCAN can give a metal moments that are too large, or that the real one lacks, and can choose the wrong order."], "values": {"filled_shells": {"Cr 3d": {"electrons_per_atom": 4.8, "centre_eV": -2.68, "lower_mark_eV": -6.0, "upper_mark_eV": -0.7}, "Ti 3d": {"electrons_per_atom": 2.8, "centre_eV": -3.11, "lower_mark_eV": null, "upper_mark_eV": -0.3}, "S 3p": {"electrons_per_atom": 4.7, "centre_eV": -4.48, "lower_mark_eV": -6.3, "upper_mark_eV": -2.6}}, "states_at_the_fermi_level_per_eV_per_atom": 0.31, "mean_states_per_eV_per_atom_in_ranges_from_the_fermi_level": {"−1.5 to 0 eV": 0.32, "−0.3 to 0 eV": 0.44, "0 to 0.3 eV": 0.44, "0 to 1.5 eV": 0.84}, "shares_at_the_fermi_level_percent": {"Ti 3d": 68, "Cr 3d": 15, "S 3p": 12, "the rest": 5}, "states_at_the_fermi_level_per_eV_per_atom_of_its_element": {"Cr 3d": 0.32, "Ti 3d": 0.74, "S 3p": 0.066}}, "structure": {"cell": {"a": 13.146, "b": 3.436, "c": 5.944, "beta": 117.51}, "sites": [["Cr", "2a", 0, 0, 0], ["Ti", "4i", 0.2576, 0, 0.2446], ["S", "4i", 0.1216, 0, 0.7921], ["S", "4i", 0.371, 0, 0.7103]], "relaxed_in": "r²SCAN", "starting_structure": "a calculated one from the Alexandria database"}, "ground_state": {"method": "r²SCAN", "program": "our DFT code", "energy_above_hull_meV_per_atom": 3, "magnetic_order": "antiferromagnetic"}, "notes_on_the_results": {"notes": ["Part of Ti 3d lies far down, among the s bands, which pull its lower mark down to −8.2 eV, so that isn't given as a value.", "Within 1.5 eV of the Fermi level the density of states, per eV and atom and averaged over about 0.1 eV, is highest (1.33) at +1.40 eV. Within 1.5 eV of the Fermi level it is lowest (0.015) at −1.15 eV."]}, "run_times": {"this_property": ["Our DFT code, r²SCAN single point with density of states (14 atoms, 180 k-points, 1,254-point k-mesh for the density of states, spin-polarised): 84 s on 16 vCPUs (AMD EPYC)."]}}